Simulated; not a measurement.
{"formula": "Na2HfSnSe4", "space_group": "P2/m", "property": "optical response and colour of a metal", "method": {"name": "r²SCAN+rVV10", "program": "dft", "known_error": "In our tests on 21 metals, its reflectance near 633 nm missed the measured one by 4 percentage points in the median, but by 19 to 28 in copper, TiN and AuAl₂, and in an earlier test by 38 in VN."}, "notes": ["The spectrum is that of independent particles, without local fields or spin–orbit coupling. The free electrons' damping isn't calculated, but taken as 0.1 eV. The transitions between bands are smeared by 0.1 eV, and their lifetimes, which would smooth peaks and dips, are left out.", "A reflectance is a flat surface's at normal incidence, and the colour is that of its mirror reflection in daylight. They and ε are means over polarisations. The film is free-standing and has that mean ε, and the sunlight is AM1.5G. The sphere is far smaller than the wavelength, and a value for a range is a mean over photon energy. The dip is the lowest clear local minimum from 390 to 750 nm, and its place is only rough."], "caution": "The crystal's structure or ground state is in some doubt; see the notes after the results.", "values": {"unscreened_plasma_energy_of_free_electrons_eV": null, "polarisation_of_plasmon_and_onset": "none, as they are those of the mean ε", "lowest_plasmon_eV": null, "interband_onset_eV": 1.3, "reflectance_percent": {"450 nm": 24, "550 nm": 37, "633 nm": 38, "650 nm": 38}, "permittivity_at_633_nm": {"ε1": 12, "ε2": 12}, "dip_in_reflectance": {"wavelength_nm": 450, "reflectance_percent": 24}, "interband_ε2": {"0.5 eV": 0.3, "0.75 eV": 0.15, "1 eV": 0.1, "1.25 eV": 0.74, "1.5 eV": 2.0, "2 eV": 13, "3 eV": 3.8, "5 eV": 9.0}, "colour_CIELAB": {"L*": 67, "a*": -2, "b*": 15, "C*": 15}, "sunlight_absorbed_by_an_opaque_piece_percent": 68, "daylight_through_a_10_nm_film_percent": 47, "width_of_hyperbolic_range_eV": 0.0, "absorption_of_a_small_sphere_in_water_um2_per_um3": {"400 to 700 nm": 8.8, "700 to 1350 nm": 0.72}, "mean_interband_ε2_from_800_to_2500_nm": 0.56}, "structure": {"cell": {"a": 7.117, "b": 3.995, "c": 7.219, "beta": 108.12}, "sites": [["Na", "1a", 0, 0, 0], ["Na", "1f", 0, 0.5, 0.5], ["Hf", "1e", 0.5, 0.5, 0], ["Sn", "1g", 0.5, 0, 0.5], ["Se", "2m", 0.2786, 0, 0.7786], ["Se", "2n", 0.2704, 0.5, 0.229]], "relaxed_in": "r²SCAN+rVV10", "starting_structure": "a calculated one from the Alexandria database"}, "ground_state": {"method": "r²SCAN+rVV10", "program": "dft", "energy_above_hull_meV_per_atom": 46, "magnetic_order": "none"}, "notes_on_the_results": {"notes": ["In this method it is a semimetal, whose few free carriers depend on how the Fermi level is smeared. Their plasma energy comes out about 0.3 eV (0.3 nearly perpendicular to the ab plane, 0.3 along b and 0.1 at 6° from a), which is too rough to count as a value, and the plasmon gets none either.", "Up to 8 eV, the mean ε₂ of the transitions between bands has local peaks of 13 at 2.0 eV and 12 at 4.6 eV. It first reaches 1 at 1.30 eV.", "At 633 nm, by axis, ε is 8.3 + 0.25i perpendicular to the bc plane, 9.9 + 10i along b and 17 + 26i along c. Depending on the polarisation, the reflectance runs from 23 to 53%, a contrast of 30 points.", "Between 0.5 and 5 eV, a small sphere of it in water absorbs with its most prominent peak at 2.52 eV, where its cross-section for each volume is 17 μm² per μm³ and ε is −1.2 + 5.8i for the polarisation that absorbs most. By 5 eV that cross-section has risen further, to 42. The sphere's plasmon needs ε₁ near −3.5 and a small ε₂.", "From 2.14 eV to 2.58 eV, ε₁ is negative for one polarisation and positive for another, and that is the widest of several such stretches. But to count as hyperbolic it has to be larger in size than ε₂ in both, and no such range is 0.05 eV wide. Within that stretch it comes nearest at 2.36 eV, where ε is −4.9 + 10i at 3° from c and 9.1 + 0.63i nearly perpendicular to the bc plane.", "The remaining notes are on the crystal's structure and ground state.", "The ground state's bands, in r²SCAN+rVV10, touch or overlap only slightly, and that functional can close a real gap."]}, "run_times": {"this_property": ["r²SCAN+rVV10 single point with independent-particle optics (8 atoms, 300 k-points, 150-point k-mesh for the optics, 121 bands, k·p interpolation between the k-points): 40 s on 16 vCPUs (Intel Xeon)."]}}